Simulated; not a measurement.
{"material": "amorphous Sb₃₅Ge₂₅Se₄₀", "family": "infrared chalcogenide glasses", "design": {"base": "Se", "second": "Ge", "second_percent": 25, "third": "Sb", "third_percent": 35, "fourth": null, "fourth_percent": 0}, "nominal_atomic_percent": {"Ge": 25.0, "Sb": 35.0, "Se": 40.0}, "method": "One cell of this glass, which learned potentials quenched from the melt and DFT then relaxed. One cell's values scatter about the glass's. The melts were cooled under a load, which was chosen to bring six trial glasses near their measured densities. So fast a quench leaves more disorder than a real glass has, and the composition may really crystallise or unmix. VASP then calculated the cells in r²SCAN+rVV10 at one k-point, without spin. A cell counts as relaxed if no force is over 0.15 eV/Å. A learned potential proposes how the ions follow a strain or a field, and directions in which it slides are pinned. That can leave one cell's modulus a fifth too high. The moduli are Voigt's averages, an upper bound. Neighbours are counted within 0.4 Å of the sum of their covalent radii but not across four-membered rings, and their means are over the atoms. The mean bond length averages each kind of bond's median. The formation energy is from the elements' crystals and molecules, whose runs had their own cutoff and k-meshes, with no correction. The electrons' responses are plain r²SCAN's. The spectrum is of independent electrons on a finer mesh, with the empty bands raised by HSE06's shift. Tauc's line is fitted where α is 100,000 to 400,000 per cm. The index is at 1550 nm, from that spectrum alone. The index leaves out the defects' absorption, below the Tauc gap or under 0.25 eV in r²SCAN. A nearly gapless cell's index can be a fifth from the others'.", "check_against_measurements": {"summary": "Against measurements on chalcogenide films and glasses, this method's mean error, and its root-mean-square error in a change, were: density 3% low and 4% (32 cases, and 1 with no value); Young's modulus 14% low and 20% (32 cases); index 7% high and 11% (18 cases); dielectric constant κ 4% high and 24% (8 cases, and 2 with no value); Tauc gap 22% low and 29% (27 cases). Over amorphous materials of all sorts, they were 1% high and 2% for 50 bond lengths, and 1% high and 13% for 53 coordination numbers. Between like materials the Tauc gap did no better than predicting no change. There were too few cases to judge dielectric constant κ. No formation energy or thermal conductivity was compared.", "properties": {"density": {"bar": "met", "least_change_taken_as_resolved": "10%"}, "Young's modulus": {"bar": "missed, with an error in a change of 20%, against a bar of 13% and 44% for predicting no change", "least_change_taken_as_resolved": "22%"}, "refractive index": {"bar": "missed, with an error in a change of 11%, against a bar of 3.5% and 22% for predicting no change", "least_change_taken_as_resolved": "13%"}, "mean bond length": {"bar": "missed, with an error in a change of 2.7% among films, against a bar of 2% and 22% for predicting no change", "least_change_taken_as_resolved": "4%"}, "mean coordination number": {"bar": "missed, with an error in a change of 13% (15% among films), against a bar of 10% and 69% for predicting no change", "least_change_taken_as_resolved": "17%"}}, "failed": {"Tauc gap, between like materials": "an error in a change of 29%, against a bar of 9% and 24% for predicting no change"}}, "atoms_in_the_cell": {"Ge": 26, "Sb": 36, "Se": 41}, "density_g_per_cm3": 5.177, "youngs_modulus_gpa": 25.12, "mean_coordination": 2.913, "mean_bond_length_angstrom": 2.611, "formation_energy_ev_per_atom": -0.052, "refractive_index": 4.159, "tauc_gap_ev": 0.759, "bulk_modulus_gpa": 20.191, "shear_modulus_gpa": 9.717, "hse06_gap_between_levels_at_gamma_ev": 0.635, "failures": ["It gave no response to a field. Its ε∞ was very uneven or far too large, as a level in the gap can make it, and is left out."], "structure_from_the_learned_potential": {"cubic_cell_side_angstrom": 14.461, "positions_angstrom": {"Ge": [[9.682, 6.357, 8.8], [1.501, 2.198, 13.609], [8.413, 4.307, 9.275], [13.27, 2.249, 1.842], [0.936, 6.521, 7.438], [6.252, 2.088, 6.851], [7.399, 8.664, 0.086], [13.461, 13.613, 13.66], [1.486, 4.71, 5.815], [9.278, 6.237, 1.779], [12.918, 12.486, 3.539], [8.418, 3.225, 7.027], [1.985, 9.262, 13.917], [2.074, 12.969, 13.57], [4.635, 14.231, 9.238], [4.288, 3.335, 2.238], [10.303, 3.502, 3.603], [8.864, 11.52, 4.803], [0.932, 8.691, 6.303], [7.884, 9.561, 10.849], [11.23, 8.769, 4.34], [7.082, 11.456, 9.429], [9.959, 8.244, 10.418], [13.741, 1.421, 12.769], [9.055, 9.567, 1.932], [6.701, 6.087, 2.105]], "Sb": [[4.62, 6.381, 4.982], [3.126, 3.776, 9.588], [3.359, 13.117, 2.576], [6.816, 2.276, 12.186], [5.817, 7.21, 8.576], [12.377, 13.299, 7.525], [11.029, 8.288, 12.907], [12.697, 1.864, 10.354], [14.317, 10.815, 7.593], [6.39, 14.371, 5.306], [13.407, 9.375, 9.934], [10.399, 1.44, 6.883], [9.67, 14.221, 10.41], [13.338, 6.516, 9.071], [6.708, 2.786, 0.672], [12.596, 4.71, 3.01], [11.246, 6.058, 6.592], [11.03, 12.539, 13.925], [8.883, 5.114, 5.197], [14.035, 3.1, 4.916], [3.68, 3.351, 6.823], [7.798, 14.043, 12.651], [1.444, 9.595, 2.884], [2.085, 1.054, 6.16], [6.252, 11.516, 1.473], [3.744, 9.627, 8.359], [3.659, 0.665, 12.898], [0.179, 4.018, 9.904], [3.64, 13.234, 6.972], [12.414, 3.492, 7.236], [3.353, 6.691, 12.22], [1.314, 4.594, 12.448], [4.02, 1.04, 4.011], [13.627, 5.384, 14.172], [2.065, 11.911, 9.006], [10.323, 0.856, 4.057]], "Se": [[8.7, 12.835, 8.411], [9.308, 3.788, 1.347], [0.819, 11.748, 4.192], [8.546, 9.072, 4.276], [1.187, 2.975, 1.392], [6.421, 1.317, 9.122], [8.142, 7.697, 7.563], [8.223, 10.473, 13.034], [5.726, 5.145, 0.084], [11.403, 9.254, 1.894], [11.395, 11.171, 5.156], [0.333, 12.392, 12.058], [14.206, 8.19, 4.275], [9.948, 0.424, 13.995], [1.685, 8.606, 11.648], [3.188, 7.386, 0.266], [2.442, 5.639, 3.81], [8.789, 12.03, 2.241], [11.208, 12.31, 11.323], [3.225, 9.202, 5.776], [0.658, 13.589, 0.956], [8.956, 6.823, 13.742], [12.286, 6.17, 12.103], [9.115, 3.265, 11.305], [2.763, 0.792, 10.428], [5.422, 13.924, 0.984], [7.791, 1.079, 3.455], [12.373, 3.031, 13.981], [6.011, 4.32, 3.783], [6.118, 4.877, 9.695], [5.952, 10.729, 7.459], [11.085, 9.597, 8.802], [5.041, 11.467, 3.746], [5.413, 12.586, 10.801], [5.798, 8.42, 10.95], [2.778, 6.411, 9.024], [14.461, 9.637, 0.667], [3.514, 11.09, 14.008], [13.365, 14.19, 5.318], [14.114, 0.292, 8.844], [5.345, 7.853, 2.979]]}}, "structure_relaxed_by_dft": {"cubic_cell_side_angstrom": 14.502, "positions_angstrom": {"Ge": [[9.636, 6.436, 8.841], [1.51, 2.084, 13.764], [8.408, 4.349, 9.25], [13.352, 2.139, 2.019], [1.055, 6.607, 7.677], [6.158, 2.188, 6.749], [7.442, 8.762, 0.107], [13.491, 13.613, 13.681], [1.444, 4.732, 6.125], [9.451, 6.509, 1.938], [13.066, 12.495, 3.5], [8.308, 3.42, 6.91], [1.997, 9.244, 13.974], [2.079, 12.936, 13.565], [4.711, 14.14, 9.164], [4.441, 3.635, 1.182], [10.422, 3.688, 3.732], [9.054, 11.817, 4.694], [1.024, 8.705, 6.388], [7.874, 9.535, 10.936], [11.25, 8.814, 4.199], [7.128, 11.398, 9.446], [9.976, 8.289, 10.469], [13.816, 1.383, 12.843], [9.048, 9.763, 1.923], [6.853, 6.067, 2.111]], "Sb": [[4.673, 6.064, 4.872], [3.252, 3.272, 9.964], [3.232, 13.179, 2.61], [6.75, 2.241, 12.077], [5.758, 7.16, 8.718], [12.455, 13.486, 7.564], [11.223, 8.354, 12.933], [12.782, 1.963, 10.475], [14.247, 10.886, 7.465], [6.207, 0.008, 5.155], [13.266, 9.433, 9.788], [10.179, 1.475, 7.007], [9.692, 14.222, 10.354], [13.348, 6.614, 9.053], [6.944, 2.787, 0.409], [12.903, 4.589, 3.304], [11.242, 6.235, 6.7], [11.021, 12.593, 13.882], [8.827, 5.344, 5.121], [14.035, 3.021, 5.405], [3.542, 3.176, 7.12], [7.81, 14.099, 12.602], [1.544, 9.542, 2.967], [2.064, 0.882, 6.223], [6.178, 11.693, 1.342], [3.772, 9.554, 8.371], [3.67, 0.573, 12.938], [0.328, 3.997, 10.013], [3.678, 13.094, 6.947], [12.146, 3.588, 7.501], [3.305, 6.631, 12.26], [1.284, 4.503, 12.626], [3.824, 1.159, 3.931], [13.612, 5.29, 14.367], [2.008, 11.841, 8.938], [10.267, 0.992, 4.145]], "Se": [[8.646, 12.841, 8.379], [9.914, 4.198, 1.403], [0.964, 11.768, 4.225], [8.558, 9.357, 4.294], [1.213, 2.874, 1.509], [6.403, 1.273, 8.974], [8.044, 7.832, 7.678], [8.234, 10.556, 13.076], [5.997, 5.244, 14.384], [11.41, 9.516, 1.771], [11.542, 11.187, 5.092], [0.316, 12.387, 12.063], [14.289, 8.176, 4.321], [9.993, 0.478, 13.864], [1.584, 8.519, 11.74], [3.282, 7.45, 0.294], [2.295, 5.473, 4.014], [8.756, 12.225, 2.071], [11.196, 12.263, 11.292], [3.357, 9.074, 5.802], [0.669, 13.516, 0.932], [9.109, 7.021, 13.883], [12.329, 6.111, 12.247], [9.128, 3.195, 11.218], [2.747, 0.584, 10.375], [5.333, 14.129, 1.003], [7.756, 1.147, 3.404], [12.414, 2.93, 14.175], [5.85, 4.145, 3.336], [6.188, 4.902, 9.909], [5.95, 10.728, 7.479], [10.889, 9.721, 8.77], [4.996, 11.502, 3.627], [5.5, 12.594, 10.825], [5.74, 8.466, 11.081], [2.798, 6.2, 9.324], [0.068, 9.64, 0.776], [3.543, 11.081, 13.968], [13.293, 14.281, 5.227], [14.182, 0.349, 8.944], [5.376, 7.736, 3.048]]}}, "run_times": ["melt and quench on a learned NEP in LAMMPS, and an anneal on PET-MAD-S 1.6, 6 runs (97 to 103 atoms): 1,069 to 1,158 s each on 4 vCPUs (AMD EPYC).", "r²SCAN+rVV10 relaxation in VASP, 6 runs (97 to 103 atoms): 406 to 969 s each on 16 vCPUs (AMD EPYC, Intel Xeon).", "r²SCAN response to a field in VASP, with no result, 2 runs: 145 to 5,416 s each on 16 vCPUs (Intel Xeon).", "r²SCAN+rVV10 elastic constants in VASP, 6 runs (97 to 103 atoms): 554 to 1,429 s each on 16 vCPUs (AMD EPYC, Intel Xeon).", "HSE06 levels in VASP, 4 runs (97 to 103 atoms): 136 to 205 s each on 16 vCPUs (AMD EPYC, Intel Xeon).", "r²SCAN optical spectrum in VASP, 4 runs (97 to 103 atoms): 341 to 523 s each on 16 vCPUs (AMD EPYC, Intel Xeon).", "r²SCAN response to a field in VASP, 2 runs (103 atoms): 1,503 to 2,005 s each on 16 vCPUs (AMD EPYC).", "r²SCAN+rVV10 force constants in VASP, 2 runs (103 atoms): 646 to 710 s each on 16 vCPUs (AMD EPYC)."]}